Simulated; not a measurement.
{"formula": "YFeSn3", "space_group": "Amm2", "property": "magnetocrystalline anisotropy and orbital moments", "method": {"name": "r²SCAN with spin–orbit coupling, in the projected form, by second variation, summed by tetrahedra", "program": "dft", "known_error": "On 20 ferromagnetic metals in our tests, given their measured structures and orders, it had the measured easy direction for 16 and the anisotropy constant within a factor of two for 10, but another order can reverse its sign. r²SCAN has no unique form for spins that can tilt. On 60 random magnets with small cells, in the DFT code but with smearing, older PAW data and coarser k-meshes, the spin–orbit part in its multicollinear form, which we trust less, differed from the projected form's by a median of 21%, and had the other sign for 6. In the projected form, second variation came within 10% of self-consistent runs for 56 of the 58 of those that had both."}, "notes": ["These values belong to the calculated collinear order, which may well not be the real one, and another order would have others.", "In the calculated order, spins are opposed in half of the Fe–Fe pairs at 4.48 Å and in all at 6.33 Å. The real crystal's pattern can be another.", "The remaining notes are on the crystal's structure and ground state.", "r²SCAN puts the magnetic metals Cr, Fe and Co too low in energy beside many of their compounds, so one that has been made can seem unstable, most of all where that element is among its competing phases. r²SCAN puts grey tin, the reference for Sn, about 0.1 eV per atom too far below white tin, the metal (against the real difference in Mehl et al., arXiv:2010.07168). So a metal's formation energy can be about 0.1 eV too high for each Sn atom, as our fit to measured intermetallics also finds, with a wide scatter. That changes its energy above the hull only where elemental Sn is a competing phase.", "r²SCAN can give a metal moments that are too large, or that the real one lacks, and can choose the wrong order."], "structure": {"cell": {"a": 4.478, "b": 4.474, "c": 12.031}, "sites": [["Y", "2a", 0, 0, 0], ["Fe", "2a", 0, 0, 0.3218], ["Sn", "2a", 0, 0, 0.7093], ["Sn", "2b", 0.5, 0, 0.1903], ["Sn", "2b", 0.5, 0, 0.4413]], "relaxed_in": "r²SCAN", "starting_structure": "a guess, made by putting other elements into a known structure and scaling its cell"}, "values": {"anisotropy_constant_MJ_per_m3": 0.13, "anisotropy_energy_meV_per_magnetic_atom": 0.096, "easy_axis": "b", "hard_axis": "a", "direction_is_clear_of_the_k_point_error": true, "orbital_moments_μB": {"spins along b": {"Y": 0.002, "Fe": 0.084}, "spins along c": {"Y": -0.003, "Fe": 0.082}}}, "ground_state": {"method": "r²SCAN", "program": "dft", "energy_above_hull_meV_per_atom": 171, "magnetic_order": "antiferromagnetic"}, "notes_on_the_results": {"notes": ["Spin–orbit coupling is added to the collinear state by second variation. In r²SCAN the spin moments within atomic spheres are Y ±0.06, Fe ±2.58 μB.", "The easiest direction is b. Spins along c cost 0.096 meV per magnetic atom more, and along a, the hardest, 0.693. The barrier between the first two is K = 0.127 MJ/m³, to within about 0.030 from the k-points and how they are summed.", "In meV per magnetic atom, the energy along c less that along b is made of +0.101 from spin–orbit coupling in second variation with smearing, −0.010 from removing the smearing and +0.005 from the dipolar fields between the atoms (without a sample's shape). Half the change in each element's spin–orbit energy is Y −0.030, Fe +0.040, Sn +0.080. That splits what two elements cause together equally between them, and would add up to the first part if second order were exact.", "Orbital moments are means over a site's atoms, projected on orthogonalised (Löwdin) atomic orbitals, in second variation, and positive where parallel to the atom's spin.", "The dipolar part is summed over the spin density of the run without spin–orbit coupling. It leaves out each atom's field on itself, taking an atom to be all the points that lie nearest to it.", "In its projected form, r²SCAN sees the spin density only along the direction that is being tested, so a tilt of the spins away from that direction has no exchange field.", "The finest k-mesh has 3,888 points. The directions' energies are summed on it by tetrahedra, which have no smearing but converge more slowly with the k-mesh. The density, the spin and orbital moments and the elements' shares have a Gaussian smearing of 0.1 eV. The PAW data and the cutoff, of 561 eV, are the defaults of the DFT code.", "The anisotropy is for 0 K, and includes the dipolar energy. We haven't tested the orbital moments against measurements. The anisotropy belongs to the distorted crystal, and can be quite different in space group I4mm, with which the relaxation began.", "The remaining notes are on the crystal's structure and ground state.", "The crystal's relaxation began in space group I4mm with 5 atoms in the primitive cell, and didn't keep that symmetry."]}, "run_times": {"this_property": ["r²SCAN single point (10 atoms, 144 k-points, spin-polarised): 29 s on 8 vCPUs (Intel Xeon).", "NumPy and SciPy, dipolar sum over the spin density: 4 s on 8 vCPUs (Intel Xeon).", "r²SCAN single point with force-theorem magnetic anisotropy, continued from the converged state, 2 runs (10 atoms, 144 k-points, spin-polarised): 5.0 min (1,152-point k-mesh for the non-self-consistent bands) and 14 min (3,888-point k-mesh for the non-self-consistent bands) on 8 vCPUs (Intel Xeon).", "Together these used 2.6 vCPU-hours."]}}